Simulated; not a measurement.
{"formula": "Ca9O2F14", "space_group": "P-3", "property": "Raman spectrum", "method": {"name": "harmonic modes at Γ, from force constants, Born charges and Raman tensors by perturbation theory in r²SCAN, with Placzek's formula for a powder's areas at 532 nm and 300 K, off resonance", "program": "The DFT code, with our own scripts for the modes, their symmetries and their areas", "known_error": "In our tests on 40 insulators, half of 110 measured Raman lines were met within 1.4%, and nine in ten within 7%; the line of largest area was the one that is measured strongest in 8 of 10 crystals (whose spectra we took from memory), and no efficiency was set against a measured one."}, "notes": ["Strongest means of largest area. Widths aren't calculated, and a narrow line may stand taller.", "Only a few kinds of bond are examined in naming a mode's motion, so it may also stretch others.", "The remaining notes are on the crystal's structure and ground state.", "The gap of a halide in r²SCAN is typically 25 to 35% too narrow, by our tests."], "caution": "Some of these results are doubtful; see the notes after them.", "structure": {"cell": {"a": 6.71, "c": 9.316}, "sites": [["Ca", "1a", 0, 0, 0], ["Ca", "2d", "1/3", "2/3", 0.0259], ["Ca", "6g", 0.0464, 0.3489, 0.3385], ["O", "2d", "1/3", "2/3", 0.2572], ["F", "2c", 0, 0, 0.2553], ["F", "6g", 0.043, 0.6878, 0.9088], ["F", "6g", 0.0613, 0.3761, 0.5901]], "relaxed_in": "r²SCAN", "starting_structure": "a calculated one from the Alexandria database"}, "values": {"lines_allowed_by_symmetry": 24, "strongest_line_cm-1": 488, "strongest_line_percent_of_area": 14, "strongest_line_efficiency_1e-9_per_cm_per_sr": 5.6, "total_efficiency_1e-9_per_cm_per_sr": 40, "lines": [{"frequency_cm-1": 111, "symmetry": "Eg", "area_percent_of_strongest": 8, "kinetic_energy_and_motion": "Ca 63%, F 30%"}, {"frequency_cm-1": 152, "symmetry": "Eg", "area_percent_of_strongest": 18, "kinetic_energy_and_motion": "Ca 49%, F 49%"}, {"frequency_cm-1": 165, "symmetry": "Eg", "area_percent_of_strongest": 55, "kinetic_energy_and_motion": "F 83%, Ca 17%"}, {"frequency_cm-1": 168, "symmetry": "Ag", "area_percent_of_strongest": 4, "kinetic_energy_and_motion": "Ca 69%, F 26%"}, {"frequency_cm-1": 170, "symmetry": "Ag", "area_percent_of_strongest": 15, "kinetic_energy_and_motion": "F 87%"}, {"frequency_cm-1": 181, "symmetry": "Eg", "area_percent_of_strongest": 33, "kinetic_energy_and_motion": "F 52%, Ca 42%"}, {"frequency_cm-1": 189, "symmetry": "Ag", "area_percent_of_strongest": 1, "kinetic_energy_and_motion": "F 57%, Ca 38%"}, {"frequency_cm-1": 204, "symmetry": "Ag", "area_percent_of_strongest": 12, "kinetic_energy_and_motion": "Ca 69%, F 25%"}, {"frequency_cm-1": 219, "symmetry": "Eg", "area_percent_of_strongest": 22, "kinetic_energy_and_motion": "F 59%, Ca 40%; stretches Ca–F"}, {"frequency_cm-1": 237, "symmetry": "Eg", "area_percent_of_strongest": 27, "kinetic_energy_and_motion": "F 75%, Ca 24%"}, {"frequency_cm-1": 238, "symmetry": "Ag", "area_percent_of_strongest": "<1", "kinetic_energy_and_motion": "F 94%"}, {"frequency_cm-1": 262, "symmetry": "Ag", "area_percent_of_strongest": 17, "kinetic_energy_and_motion": "Ca 52%, F 48%"}, {"frequency_cm-1": 272, "symmetry": "Eg", "area_percent_of_strongest": 13, "kinetic_energy_and_motion": "F 62%, Ca 37%"}, {"frequency_cm-1": 279, "symmetry": "Ag", "area_percent_of_strongest": 18, "kinetic_energy_and_motion": "F 97%"}, {"frequency_cm-1": 281, "symmetry": "Eg", "area_percent_of_strongest": 36, "kinetic_energy_and_motion": "Ca 58%, F 41%; stretches Ca–F"}, {"frequency_cm-1": 303, "symmetry": "Eg", "area_percent_of_strongest": 47, "kinetic_energy_and_motion": "F 64%, Ca 36%"}, {"frequency_cm-1": 332, "symmetry": "Ag", "area_percent_of_strongest": 37, "kinetic_energy_and_motion": "F 84%, Ca 16%"}, {"frequency_cm-1": 338, "symmetry": "Ag", "area_percent_of_strongest": 48, "kinetic_energy_and_motion": "F 74%, Ca 26%; stretches Ca–F"}, {"frequency_cm-1": 338, "symmetry": "Eg", "area_percent_of_strongest": 15, "kinetic_energy_and_motion": "F 91%; stretches Ca–F"}, {"frequency_cm-1": 357, "symmetry": "Ag", "area_percent_of_strongest": 23, "kinetic_energy_and_motion": "F 60%, Ca 35%; stretches Ca–F"}, {"frequency_cm-1": 367, "symmetry": "Ag", "area_percent_of_strongest": 93, "kinetic_energy_and_motion": "Ca 56%, F 42%"}, {"frequency_cm-1": 372, "symmetry": "Eg", "area_percent_of_strongest": 45, "kinetic_energy_and_motion": "F 82%, Ca 15%; stretches Ca–F"}, {"frequency_cm-1": 488, "symmetry": "Eg", "area_percent_of_strongest": 100, "kinetic_energy_and_motion": "O 80%; stretches Ca–O"}, {"frequency_cm-1": 535, "symmetry": "Ag", "area_percent_of_strongest": 40, "kinetic_energy_and_motion": "O 74%, Ca 21%; stretches Ca–O"}], "optical_modes_by_where_symmetry_allows_them": {"Raman": "12Ag + 12Eg", "infrared": "12Au + 12Eu"}, "mean_electronic_permittivity": 2.28}, "ground_state": {"method": "r²SCAN", "program": "dft", "energy_above_hull_meV_per_atom": 44, "magnetic_order": "none"}, "notes_on_the_results": {"notes": ["The line at 367 cm⁻¹ is 93% as strong as the strongest, so a small error could make them change places.", "For the three strongest lines, the sites with at least 15% of the kinetic energy are: O (80%) in the Eg line at 488 cm⁻¹; Ca3 (40%), F2 (32%) and Ca2 (16%) in the Ag line at 367 cm⁻¹; F2 (50%) and F3 (31%) in the Eg line at 165 cm⁻¹. An element's sites are numbered in the structure's order.", "A separate calculation of its harmonic spectrum, by frozen waves, found no imaginary mode at its own wavevectors."]}, "run_times": {"this_property": ["r²SCAN DFPT Γ-point phonons, permittivity and Born charges with their ground state (25 atoms, 24 k-points, further k-points of its own for the field's response): 62 s on 16 vCPUs (Intel Xeon).", "r²SCAN DFPT Raman tensors and χ⁽²⁾ with their ground state (25 atoms, 18 k-points, further k-points of its own for the field's response): 60 s on 16 vCPUs (Intel Xeon).", "Together these used 33 vCPU-minutes."]}}